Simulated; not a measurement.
{"formula": "LuZn3P3", "space_group": "P6_3/mmc", "property": "Bader charges", "method": {"name": "r²SCAN, with Bader's analysis of the density", "program": "our DFT code", "known_error": "In our tests on over 100 crystals, our DFT code's and VASP's mean charges of an element differed by 0.01 e in the median, and by about 0.3 e at most, in perchlorates, where our DFT code's match a calculation with all the electrons."}, "notes": ["Sites are numbered by element in the order of the structure's list, and are given only where an element's atoms differ by 0.05 e or more.", "A Bader charge is not an oxidation state: in a salt it's usually smaller, and in an alloy it also counts how the atoms share the space.", "Our own script averages the atoms' charges, and gives any maximum of the density on a bond between two like atoms of a non-metal or metalloid to those atoms."], "structure": {"cell": {"a": 3.941, "c": 19.655}, "sites": [["Lu", "2a", 0, 0, 0], ["Zn", "2c", "1/3", "2/3", 0.25], ["Zn", "4f", "1/3", "2/3", 0.6282], ["P", "2d", "1/3", "2/3", 0.75], ["P", "4f", "1/3", "2/3", 0.0823]], "relaxed_in": "r²SCAN", "starting_structure": "a calculated one, made by putting other elements into a structure from the Materials Project or the Crystallography Open Database and relaxing it with the learned potential PET-OMat"}, "values": {"mean_charges_e": {"Lu": 1.84, "Zn": 0.67, "P": -1.29}, "charges_of_unlike_sites_e": {"P1": -0.97, "P2": -1.44}, "mean_basin_volumes_Å3": {"Lu": 14.2, "Zn": 14.2, "P": 25.2}}, "ground_state": {"method": "r²SCAN", "program": "our DFT code", "energy_above_hull_meV_per_atom": 0, "magnetic_order": "none"}, "notes_on_the_results": {"notes": ["The remaining notes are on the crystal's structure and ground state.", "At its size, the gap in r²SCAN is typically 20 to 40% too narrow, by our tests, and can be under half the real one."]}, "run_times": {"this_property": ["Our DFT code, r²SCAN single point with Bader charges (14 atoms, 200 k-points): 41 s on 4 vCPUs (Intel Xeon)."]}}